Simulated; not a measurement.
{"formula": "RbKThCl6", "space_group": "P-31c", "property": "Bader charges", "method": {"name": "r²SCAN+rVV10, with Bader's analysis of the density", "program": "our DFT code", "known_error": "In our tests on over 100 crystals, our DFT code's and VASP's mean charges of an element differed by 0.01 e in the median, and by about 0.3 e at most, in perchlorates, where our DFT code's match a calculation with all the electrons."}, "notes": ["A Bader charge is not an oxidation state: in a salt it's usually smaller, and in an alloy it also counts how the atoms share the space.", "Our own script averages the atoms' charges, and gives any maximum of the density on a bond between two like atoms of a non-metal or metalloid to those atoms.", "The values leave out spin–orbit coupling.", "The remaining notes are on the crystal's structure and ground state.", "The gap of a halide in r²SCAN+rVV10 is typically 25 to 35% too narrow, by our tests."], "structure": {"cell": {"a": 7.755, "c": 12.372}, "sites": [["Rb", "2b", 0, 0, 0], ["K", "2c", "1/3", "2/3", 0.25], ["Th", "2d", "2/3", "1/3", 0.25], ["Cl", "12i", 0.0406, 0.3852, 0.6279]], "relaxed_in": "r²SCAN+rVV10", "starting_structure": "a calculated one from the Alexandria database"}, "values": {"mean_charges_e": {"Rb": 0.89, "K": 0.87, "Th": 2.63, "Cl": -0.73}, "mean_basin_volumes_Å3": {"Rb": 28.9, "K": 21.7, "Th": 20.1, "Cl": 37.7}}, "ground_state": {"method": "r²SCAN+rVV10", "program": "our DFT code", "energy_above_hull_meV_per_atom": 71, "magnetic_order": "none"}, "notes_on_the_results": {"notes": ["The basins leave out 8% of the cell, where the density is under 0.001 electrons per bohr³."]}, "run_times": {"this_property": ["Our DFT code, r²SCAN+rVV10 single point with Bader charges (18 atoms, 75 k-points): 14 s on 16 vCPUs (Intel Xeon)."]}}